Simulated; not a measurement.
{"formula": "Sr2CuSbS5", "space_group": "Cmc2_1", "property": "band gap under pressure", "method": {"name": "r²SCAN, from cells of slightly less and more volume with the shape and atoms relaxed, at 0 K", "program": "dft", "known_error": "In our tests of r²SCAN on nine mostly stiff crystals without moments, the gap's dE/d ln V was on average 1.0 eV from the measured one and its dE/dP 7 meV per GPa, though a soft crystal's error per GPa can be many times that."}, "notes": ["The slopes leave out spin–orbit coupling, which can change them.", "The remaining notes are on the crystal's structure and ground state.", "r²SCAN puts Cu's and Ag's filled d levels too high, so such a compound's gap is typically 0.6 to 1.1 eV too narrow, and can close."], "caution": "Some of these results are doubtful; see the notes after them.", "structure": {"cell": {"a": 4.002, "b": 18.29, "c": 11.365}, "sites": [["Sr", "4a", 0, 0.1135, 0], ["Sr", "4a", 0, 0.1138, 0.408], ["Cu", "4a", 0, 0.4466, 0.143], ["Sb", "4a", 0, 0.2232, 0.7081], ["S", "4a", 0, 0.0825, 0.7072], ["S", "4a", 0, 0.279, 0.0551], ["S", "4a", 0, 0.2795, 0.3595], ["S", "4a", 0, 0.3594, 0.7054], ["S", "4a", 0, 0.4988, 0.9651]], "relaxed_in": "r²SCAN", "starting_structure": "a calculated one from the Alexandria database"}, "values": {"gap_slope_with_pressure_meV_per_GPa": null, "gap_slope_with_log_volume_eV": null, "least_direct_gap_slope_with_log_volume_eV": null, "hydrostatic_bulk_modulus_GPa": 44.5}, "ground_state": {"method": "r²SCAN", "program": "dft", "energy_above_hull_meV_per_atom": 88, "band_gap_eV": 0.14, "band_gap_with_spin_orbit_eV": 0.12, "magnetic_order": "none"}, "notes_on_the_results": {"notes": ["With 1% less and more volume (steps of 0.01 in ln V), and the shape and atoms relaxed, the pressure changes by +0.45 and −0.43 GPa, which is a bulk modulus of 44.5 GPa. Each 1% of volume changes a by 0.12%, b by 0.37% and c by 0.51%.", "The r²SCAN gap changes by −4 meV when squeezed and by −1 meV when stretched. Those make no single slope. The squeezed side alone gives a dE/d ln V of 0.42 eV and the stretched side −0.12, and neither counts as a result.", "The least direct gap changes by −13 meV when squeezed and by +3 meV when stretched. Those make no single slope. The squeezed side alone gives a dE/d ln V of 1.30 eV and the stretched side 0.33, and neither counts as a result."]}, "run_times": {"this_property": ["r²SCAN relaxation in a fixed cell, 6 runs (18 atoms, 120 k-points): from 13 s (1 step) to 40 s (5 steps) on 16 vCPUs, summing to 2.8 min.", "r²SCAN single point with band energies, 3 runs (18 atoms, 81 k-points, bands at 89 k-points): 27 to 33 s each on 16 vCPUs, summing to 87 s.", "Together these used 68 vCPU-minutes."]}}